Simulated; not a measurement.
{"material": "amorphous BaO on monolayer WS₂", "family": "amorphous insulators on monolayer channels", "design": {"channel": "WS2", "host": "Ba", "guest": null, "share": 0.4, "nitrogen": 0}, "what": "one periodic stack of amorphous BaO and monolayer WS₂, with two interfaces", "formula": "Ba49W12H8O53S24", "method": "A stack is periodic, with one perfect trigonal prismatic sheet of 12 formula units between the two faces of a film of the insulator. The film was melted and quenched alone by the learned potential PET-MAD, with every mass set to 25 u, and four hydrogens on each face, which extra anions balance (two H₂O in an oxide). Restraints kept it within 21 Å, the anions apart, and each hydrogen on an anion near its face. That potential, with D3's dispersion, laid the sheet on the film and set the stack's height. Then r²SCAN+rVV10 relaxed its atoms for up to about eight steps at Γ, and r²SCAN at one other k-point lined up the sheet and the film's middle by the potentials at their atoms. The insulator's edges are medians over 6 cells of the glass alone, which PET-MAD quenched and r²SCAN relaxed. They are from PBE0 with 1/ε∞ of exact exchange, in one snapshot of PET-MAD's zero-point and 300 K vibrations. The sheet is cut from the 2H crystal, as r²SCAN+rVV10 relaxes that. Its edges are the free sheet's in HSE06, each moved as spin–orbit coupling moves r²SCAN's. The code is our DFT code, but for the crystal, the spin–orbit shifts and the glass's ε∞, which are VASP's.", "check_against_measurements": {"summary": "This method failed its check, against 20 barriers for holes by photoemission on MoS₂ and WS₂ of one or more layers. A change of insulator was 1.31 eV off (root mean square), where 0.5 was allowed and predicting no change gives 1.28. The values were 1.0 eV off, and the worst, one each of TiO₂ and ZnO, 2.5 eV. Three changes of channel on silica were 0.95 eV off, against 0.57. Six conduction edges by internal photoemission were from 0.4 eV too low to 1.4 eV too high. These figures are from before hydrogen was tethered to the anions in the melt. The channel's gap, which the barrier for electrons subtracts, is unchecked, as are the density, the permittivity and the bonds.", "properties": {}}, "caveats": ["The barriers rest on the dipoles of the film's faces, which the potential and the assumed amount of hydrogen set, and the standard errors leave that out. The potential feels no long-range field, and nothing keeps a film unpolarised. So a stack's barriers are for the film's middle, between faces whose own can differ by 2 eV. An insulator that is grown on a sheet may meet it quite differently, and its screening of the sheet's gap isn't included.", "A stack has a gap if r²SCAN gives it over 0.3 eV at its one k-point. The others are averaged in, and the mean is unsound if they are the majority.", "By our own rule, a cell is partly crystallised if its cations' strongest Bragg peak is over half a perfect crystal's. Glassy ones have 0.15 to 0.4 of it, and some lie between.", "The hybrid's gaps of these glasses can miss those of real films by about 2 eV either way. Silica's is 9.9 eV against a measured 8.9 (Afanas'ev and Stesmans, 2000).", "The quick quench leaves defects in some films, such as molecules of water, or silicon with under four anions."], "this_stack": {"electron_barrier_ev": null, "hole_barrier_ev": null, "r2scan_gap_at_one_k_point_ev": 0.082}, "mean_of_all_stacks": {"electron_barrier_ev": null, "hole_barrier_ev": null, "percent_with_a_gap": 14.286}, "partly_crystallised": false, "strongest_bragg_peak_of_the_cations": 0.344, "closest_pair_across_without_hydrogen": {"atoms": "S–O", "angstrom": 3.0}, "hydrogens_on_no_anion": 0, "quench_ps": 15.6, "structure_from_learned_potential": {"lattice_angstrom": [[10.97, 0.0, 0.0], [-5.485, 9.5, 0.0], [0.0, 0.0, 28.646]], "sites_fractional": [["W", 0.1535, 0.6622, 0.0513], ["S", 0.8224, 0.3315, 0.9965], ["S", 0.8216, 0.3294, 0.1058], ["W", 0.3218, 0.9982, 0.0506], ["S", 0.9876, 0.6639, 0.9974], ["S", 0.9894, 0.6649, 0.1063], ["W", 0.1556, 0.1642, 0.0503], ["S", 0.822, 0.8297, 0.9962], ["S", 0.8213, 0.8304, 0.1055], ["W", 0.3228, 0.497, 0.0505], ["S", 0.9882, 0.1633, 0.9959], ["S", 0.9893, 0.1637, 0.1052], ["W", 0.4896, 0.8292, 0.0504], ["S", 0.1548, 0.4968, 0.9967], ["S", 0.1563, 0.4968, 0.1052], ["W", 0.4886, 0.3303, 0.0506], ["S", 0.1547, 0.9963, 0.996], ["S", 0.1556, 0.9987, 0.1048], ["W", 0.6554, 0.6639, 0.051], ["S", 0.3225, 0.3306, 0.9956], ["S", 0.3224, 0.3306, 0.1047], ["W", 0.8227, 0.9968, 0.0505], ["S", 0.4891, 0.6634, 0.9959], ["S", 0.4884, 0.6634, 0.1053], ["W", 0.6553, 0.1643, 0.0506], ["S", 0.3198, 0.8293, 0.9977], ["S", 0.3234, 0.8298, 0.104], ["W", 0.8223, 0.4972, 0.0518], ["S", 0.4885, 0.1632, 0.996], ["S", 0.4883, 0.164, 0.1051], ["W", 0.9883, 0.8308, 0.0513], ["S", 0.6572, 0.4975, 0.997], ["S", 0.6542, 0.4969, 0.1058], ["W", 0.9883, 0.3296, 0.051], ["S", 0.6558, 0.9977, 0.996], ["S", 0.6551, 0.9969, 0.1042], ["Ba", 0.2522, 0.3586, 0.3914], ["Ba", 0.1212, 0.2694, 0.7805], ["Ba", 0.4597, 0.549, 0.2817], ["O", 0.3702, 0.4828, 0.7093], ["Ba", 0.4592, 0.0355, 0.6207], ["O", 0.2827, 0.3842, 0.2196], ["O", 0.1988, 0.2082, 0.4668], ["Ba", 0.5111, 0.7487, 0.4117], ["O", 0.0534, 0.4681, 0.8132], ["O", 0.9546, 0.167, 0.2642], ["O", 0.4525, 0.1258, 0.536], ["Ba", 0.5457, 0.9672, 0.7763], ["Ba", 0.7854, 0.7067, 0.4635], ["Ba", 0.4717, 0.3352, 0.4833], ["O", 0.3638, 0.3615, 0.8136], ["O", 0.5473, 0.5341, 0.4154], ["O", 0.1383, 0.6876, 0.8962], ["O", 0.0258, 0.8642, 0.5022], ["Ba", 0.7871, 0.9912, 0.2117], ["O", 0.7441, 0.9615, 0.3855], ["Ba", 0.5117, 0.7352, 0.6702], ["Ba", 0.4478, 0.8626, 0.2889], ["Ba", 0.4304, 0.2836, 0.7337], ["Ba", 0.1921, 0.0853, 0.556], ["O", 0.0114, 0.3628, 0.422], ["O", 0.6964, 0.3397, 0.8518], ["O", 0.9662, 0.6549, 0.6653], ["O", 0.0549, 0.2067, 0.8706], ["O", 0.3391, 0.1856, 0.6541], ["Ba", 0.5643, 0.0495, 0.4762], ["Ba", 0.8548, 0.8891, 0.3281], ["Ba", 0.805, 0.1885, 0.8729], ["O", 0.3255, 0.3962, 0.5707], ["Ba", 0.8442, 0.4074, 0.4906], ["Ba", 0.1343, 0.3882, 0.5143], ["O", 0.6234, 0.273, 0.4307], ["O", 0.706, 0.0929, 0.6453], ["Ba", 0.6424, 0.3064, 0.2507], ["Ba", 0.4405, 0.8634, 0.8926], ["O", 0.6653, 0.683, 0.622], ["O", 0.4524, 0.3285, 0.3118], ["O", 0.6496, 0.8134, 0.269], ["Ba", 0.9056, 0.7279, 0.5833], ["Ba", 0.1446, 0.9347, 0.6837], ["Ba", 0.1804, 0.1468, 0.2745], ["Ba", 0.444, 0.256, 0.8739], ["O", 0.3927, 0.0164, 0.8399], ["O", 0.6967, 0.5211, 0.529], ["O", 0.2024, 0.688, 0.2353], ["Ba", 0.8594, 0.2237, 0.3387], ["O", 0.0226, 0.3729, 0.6929], ["O", 0.0652, 0.0312, 0.752], ["Ba", 0.9105, 0.0904, 0.4509], ["O", 0.8183, 0.1547, 0.7825], ["Ba", 0.1533, 0.8322, 0.8169], ["Ba", 0.1875, 0.3033, 0.6462], ["O", 0.6844, 0.859, 0.4916], ["Ba", 0.1505, 0.6243, 0.4001], ["Ba", 0.8272, 0.3897, 0.7718], ["O", 0.8413, 0.1964, 0.5199], ["O", 0.6706, 0.8257, 0.7402], ["O", 0.574, 0.5584, 0.892], ["Ba", 0.5476, 0.4149, 0.6096], ["O", 0.8904, 0.4298, 0.2845], ["O", 0.9373, 0.7062, 0.3848], ["Ba", 0.1762, 0.6538, 0.6291], ["O", 0.2596, 0.9551, 0.2913], ["Ba", 0.8412, 0.3646, 0.6417], ["O", 0.186, 0.8721, 0.5978], ["Ba", 0.8662, 0.923, 0.8184], ["Ba", 0.1315, 0.9545, 0.422], ["Ba", 0.8604, 0.0621, 0.7026], ["O", 0.6119, 0.1368, 0.3109], ["Ba", 0.0633, 0.4273, 0.2237], ["Ba", 0.5387, 0.62, 0.807], ["Ba", 0.7749, 0.9942, 0.5769], ["O", 0.4265, 0.7979, 0.5867], ["O", 0.6621, 0.9333, 0.8566], ["Ba", 0.2337, 0.7918, 0.518], ["O", 0.5489, 0.0427, 0.2087], ["O", 0.3325, 0.9015, 0.4259], ["O", 0.9955, 0.8947, 0.2284], ["O", 0.0988, 0.1114, 0.3592], ["O", 0.8469, 0.67, 0.8001], ["O", 0.6638, 0.3921, 0.6952], ["O", 0.0339, 0.5484, 0.5561], ["O", 0.0235, 0.8939, 0.8807], ["Ba", 0.4232, 0.1144, 0.3581], ["O", 0.3267, 0.617, 0.3446], ["Ba", 0.8331, 0.5871, 0.8824], ["O", 0.2969, 0.6155, 0.4743], ["Ba", 0.2509, 0.9093, 0.2049], ["Ba", 0.2055, 0.4948, 0.8771], ["Ba", 0.4945, 0.6562, 0.5396], ["O", 0.3254, 0.8479, 0.7097], ["O", 0.9974, 0.0421, 0.6199], ["Ba", 0.6917, 0.4655, 0.3647], ["Ba", 0.2154, 0.5965, 0.7445], ["O", 0.7385, 0.6093, 0.2796], ["O", 0.3625, 0.7001, 0.8204], ["Ba", 0.0163, 0.6966, 0.2921], ["Ba", 0.7791, 0.656, 0.7117], ["H", 0.9355, 0.8232, 0.2065], ["H", 0.7296, 0.6829, 0.2635], ["H", 0.3063, 0.383, 0.1873], ["H", 0.5533, 0.0398, 0.1752], ["H", 0.5761, 0.6008, 0.9217], ["H", 0.0706, 0.1422, 0.8888], ["H", 0.1271, 0.7262, 0.9249], ["H", 0.0644, 0.922, 0.9112]]}, "structure_after_r2scan": {"lattice_angstrom": [[10.97, 0.0, 0.0], [-5.485, 9.5, 0.0], [0.0, 0.0, 28.646]], "sites_fractional": [["W", 0.1315, 0.6394, 0.0491], ["S", 0.7989, 0.3059, 0.9939], ["S", 0.7986, 0.3048, 0.1038], ["W", 0.2993, 0.9711, 0.0486], ["S", 0.965, 0.6379, 0.9942], ["S", 0.9652, 0.6392, 0.1041], ["W", 0.1327, 0.1405, 0.0479], ["S", 0.7993, 0.8048, 0.9932], ["S", 0.7985, 0.8047, 0.103], ["W", 0.2997, 0.4716, 0.0483], ["S", 0.9654, 0.1391, 0.993], ["S", 0.9664, 0.1385, 0.1032], ["W", 0.4659, 0.8051, 0.0486], ["S", 0.1308, 0.4723, 0.9946], ["S", 0.1325, 0.4716, 0.1032], ["W", 0.4658, 0.3063, 0.0481], ["S", 0.1327, 0.972, 0.9939], ["S", 0.1317, 0.9732, 0.1025], ["W", 0.632, 0.6379, 0.0481], ["S", 0.2996, 0.3062, 0.9929], ["S", 0.2993, 0.3055, 0.103], ["W", 0.8006, 0.9725, 0.048], ["S", 0.4655, 0.639, 0.9932], ["S", 0.4659, 0.6381, 0.1032], ["W", 0.6327, 0.1386, 0.0486], ["S", 0.2981, 0.8039, 0.9946], ["S", 0.2999, 0.8046, 0.1034], ["W", 0.7987, 0.4722, 0.0491], ["S", 0.4657, 0.138, 0.9935], ["S", 0.4653, 0.1396, 0.103], ["W", 0.9651, 0.8043, 0.0484], ["S", 0.6336, 0.4721, 0.9934], ["S", 0.6313, 0.472, 0.1034], ["W", 0.9644, 0.3037, 0.0487], ["S", 0.6331, 0.9724, 0.9937], ["S", 0.6338, 0.9715, 0.1027], ["Ba", 0.2441, 0.3759, 0.3986], ["Ba", 0.1465, 0.2881, 0.7835], ["Ba", 0.4835, 0.5483, 0.3008], ["O", 0.3558, 0.5348, 0.7173], ["Ba", 0.4545, 0.0386, 0.6275], ["O", 0.3068, 0.4043, 0.232], ["O", 0.1915, 0.2161, 0.4709], ["Ba", 0.5105, 0.7715, 0.4142], ["O", 0.0479, 0.4585, 0.8197], ["O", 0.9648, 0.1654, 0.2606], ["O", 0.4714, 0.1772, 0.5473], ["Ba", 0.5545, 0.9642, 0.7754], ["Ba", 0.7885, 0.7348, 0.4571], ["Ba", 0.476, 0.3564, 0.4803], ["O", 0.3994, 0.3482, 0.8007], ["O", 0.5549, 0.5496, 0.4068], ["O", 0.1475, 0.7133, 0.9025], ["O", 0.0276, 0.869, 0.5018], ["Ba", 0.7942, 0.982, 0.2125], ["O", 0.7642, 0.9394, 0.3914], ["Ba", 0.53, 0.7572, 0.6685], ["Ba", 0.4478, 0.8503, 0.2823], ["Ba", 0.433, 0.2139, 0.7362], ["Ba", 0.1957, 0.1003, 0.5581], ["O", 0.0044, 0.3718, 0.4233], ["O", 0.7182, 0.3398, 0.8533], ["O", 0.9603, 0.6499, 0.6625], ["O", 0.107, 0.2478, 0.8771], ["O", 0.332, 0.1917, 0.6564], ["Ba", 0.5652, 0.0677, 0.491], ["Ba", 0.869, 0.883, 0.3288], ["Ba", 0.8355, 0.2, 0.8729], ["O", 0.3286, 0.4085, 0.5749], ["Ba", 0.8482, 0.4235, 0.4899], ["Ba", 0.1338, 0.3953, 0.5216], ["O", 0.6195, 0.2726, 0.4345], ["O", 0.6955, 0.0705, 0.652], ["Ba", 0.6513, 0.2965, 0.2557], ["Ba", 0.4402, 0.8934, 0.8887], ["O", 0.6701, 0.6842, 0.6227], ["O", 0.4787, 0.3159, 0.3139], ["O", 0.6579, 0.8037, 0.2695], ["Ba", 0.9011, 0.7204, 0.5791], ["Ba", 0.113, 0.9396, 0.6775], ["Ba", 0.1984, 0.1556, 0.2801], ["Ba", 0.4735, 0.2811, 0.8713], ["O", 0.4172, 0.0461, 0.8312], ["O", 0.6974, 0.5425, 0.522], ["O", 0.1971, 0.6944, 0.2263], ["Ba", 0.8758, 0.2145, 0.3385], ["O", 0.0114, 0.3694, 0.6984], ["O", 0.0882, 0.0468, 0.7576], ["Ba", 0.9091, 0.1073, 0.4538], ["O", 0.8344, 0.1459, 0.7864], ["Ba", 0.1663, 0.8942, 0.8026], ["Ba", 0.211, 0.335, 0.6549], ["O", 0.6805, 0.8802, 0.4947], ["Ba", 0.1493, 0.6381, 0.4027], ["Ba", 0.8318, 0.376, 0.7692], ["O", 0.8363, 0.2113, 0.5255], ["O", 0.6883, 0.8248, 0.7414], ["O", 0.6086, 0.5752, 0.8826], ["Ba", 0.5446, 0.4007, 0.6065], ["O", 0.9072, 0.4256, 0.2888], ["O", 0.9499, 0.7189, 0.3839], ["Ba", 0.1781, 0.6643, 0.6314], ["O", 0.2671, 0.9557, 0.2901], ["Ba", 0.8439, 0.357, 0.6386], ["O", 0.1883, 0.8816, 0.5986], ["Ba", 0.8541, 0.9139, 0.8173], ["Ba", 0.1405, 0.977, 0.4252], ["Ba", 0.8766, 0.0738, 0.7049], ["O", 0.6235, 0.1131, 0.3128], ["Ba", 0.0774, 0.4266, 0.2276], ["Ba", 0.5215, 0.6115, 0.7961], ["Ba", 0.7809, 0.0028, 0.5788], ["O", 0.4285, 0.8113, 0.5863], ["O", 0.6663, 0.9403, 0.8613], ["Ba", 0.2316, 0.7911, 0.5196], ["O", 0.5545, 0.0435, 0.2063], ["O", 0.3369, 0.9101, 0.4339], ["O", 0.9969, 0.8915, 0.228], ["O", 0.102, 0.133, 0.3605], ["O", 0.8888, 0.6774, 0.791], ["O", 0.6609, 0.3653, 0.6918], ["O", 0.0318, 0.5551, 0.5591], ["O", 0.0356, 0.9056, 0.8798], ["Ba", 0.4419, 0.102, 0.362], ["O", 0.325, 0.6377, 0.3455], ["Ba", 0.8673, 0.5963, 0.8719], ["O", 0.2992, 0.6093, 0.4751], ["Ba", 0.2544, 0.9231, 0.204], ["Ba", 0.2116, 0.5279, 0.88], ["Ba", 0.5026, 0.6644, 0.5418], ["O", 0.3171, 0.8934, 0.7172], ["O", 0.0078, 0.073, 0.6224], ["Ba", 0.7116, 0.4658, 0.3683], ["Ba", 0.1941, 0.6193, 0.7485], ["O", 0.7529, 0.6044, 0.2803], ["O", 0.365, 0.7134, 0.8195], ["Ba", 0.0278, 0.6938, 0.2918], ["Ba", 0.7673, 0.6306, 0.7095], ["H", 0.9268, 0.8036, 0.2142], ["H", 0.7345, 0.673, 0.2648], ["H", 0.3534, 0.4308, 0.2021], ["H", 0.5628, 0.0502, 0.1728], ["H", 0.6164, 0.6513, 0.9016], ["H", 0.1088, 0.1645, 0.8869], ["H", 0.1288, 0.7892, 0.9082], ["H", 0.0534, 0.9428, 0.911]]}, "definitions": "The barrier for holes is the channel's valence edge less the insulator's, and that for electrons is the insulator's conduction edge less the channel's. By our own rule, the glass's valence edge passes over one filled level for every 20 anions, which in oxides usually puts it 0.2 to 0.7 eV under the highest, and with nitrogen can put it further. Its conduction edge passes over up to as many empty levels that are spread over fewer than ten atoms.", "notes_on_the_results": {"why_null": "Most of this design's stacks have no gap, so charge can cross their interfaces and pin the line-up. The mean barriers are left null, as are those of each stack with no gap."}, "run_times": ["r²SCAN and HSE06 on the channel in our DFT code, 2 runs (3 to 12 atoms): 22 to 28 s each on 16 vCPUs (AMD EPYC, Intel Xeon).", "melt, quench and vibrations of the glass with PET-MAD, 6 runs (88 atoms): 935 to 1,506 s each on 4 vCPUs (AMD EPYC).", "r²SCAN relaxation of the glass in our DFT code, 6 runs (88 atoms): 201 to 2,735 s each on 16 vCPUs (AMD EPYC, Intel Xeon).", "levels of the glass in our DFT code, once with HSE06 and twice with dielectric-dependent PBE0, 6 runs (88 atoms): 299 to 526 s each on 16 vCPUs (AMD EPYC, Intel Xeon).", "melt and quench of the film with PET-MAD, 16 runs (110 atoms): 584 to 1,701 s each on 4 vCPUs (AMD EPYC, Intel Xeon).", "relaxation of the sheet on the film with PET-MAD and D3, 16 runs (146 atoms): 166 to 616 s each on 4 vCPUs (AMD EPYC).", "r²SCAN+rVV10 relaxation of the stack in our DFT code, 14 runs (146 atoms): 94 to 377 s each on 16 vCPUs (AMD EPYC, Intel Xeon).", "r²SCAN+rVV10 relaxation of the stack in our DFT code, with no result as it stopped with an error, 4 runs: 171 to 316 s each on 16 vCPUs (Intel Xeon)."]}